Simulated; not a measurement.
{"formula": "LiLa2FeO6", "space_group": "R-3", "property": "band gap", "method": {"name": "HSE06, without phonons or spin–orbit coupling", "program": "dft", "known_error": "In our tests on 44 magnetic insulators of 3d metals, HSE06 missed the measured gap, mostly an edge of absorption, by 0.7 eV on average, and was usually too wide."}, "notes": ["Whether the gap is direct is judged in the zone of the magnetic cell, which is twice as large as the crystal's primitive cell and folds its bands.", "Excitations within a partly filled d shell can absorb light far below this gap.", "The remaining notes are on the crystal's structure and ground state.", "r²SCAN+U can choose the wrong magnetic order, or give one to a crystal that really has none."], "values": {"band_gap_eV": 2.67, "gap_type": "indirect", "least_direct_gap_eV": 2.84, "sizes_of_the_largest_moments_within_atomic_spheres_μB": {"Fe": 2.66}}, "structure": {"cell": {"a": 5.459, "c": 13.111}, "sites": [["Li", "3a", 0, 0, 0], ["La", "6c", 0, 0, 0.2497], ["Fe", "3b", 0, 0, 0.5], ["O", "18f", 0.0176, 0.4599, 0.2472]], "relaxed_in": "r²SCAN+U (U = 2.5 eV on Fe)", "starting_structure": "a calculated one from the Materials Project"}, "ground_state": {"method": "r²SCAN+U", "program": "dft", "energy_above_hull_meV_per_atom": 0, "band_gap_eV": 1.73, "magnetic_order": "antiferromagnetic"}, "run_times": {"this_property": ["HSE06 single point with band energies (20 atoms, 32 k-points, bands at 2 k-points, spin-polarised): 54 s on 16 vCPUs (AMD EPYC)."]}}